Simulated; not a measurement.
{"material": "amorphous Sb₅₅S₁₇Te₁₇Se₁₁", "family": "selector and phase-change alloys", "design": {"base": "Sb", "second": "Se", "second_percent": 11, "third": "Te", "third_percent": 17, "fourth": "S", "fourth_percent": 17}, "nominal_atomic_percent": {"S": 17.0, "Sb": 55.0, "Se": 11.0, "Te": 17.0}, "method": "One cell of this glass, which learned potentials quenched from the melt and DFT then relaxed. One cell's values scatter about the glass's. The melts were cooled under a load, which was chosen to bring six trial glasses near their measured densities. So fast a quench leaves more disorder than a real glass has, and the composition may really crystallise or unmix. VASP then calculated the cells in r²SCAN+rVV10 at one k-point, without spin. A cell counts as relaxed if no force is over 0.15 eV/Å. A learned potential proposes how the ions follow a strain or a field, and directions in which it slides are pinned. That can leave one cell's modulus a fifth too high. The moduli are Voigt's averages, an upper bound. Neighbours are counted within 0.4 Å of the sum of their covalent radii but not across four-membered rings, and their means are over the atoms. The mean bond length averages each kind of bond's median. The formation energy is from the elements' crystals and molecules, whose runs had their own cutoff and k-meshes, with no correction. The electrons' responses are plain r²SCAN's. The spectrum is of independent electrons on a finer mesh, with the empty bands raised by HSE06's shift. Tauc's line is fitted where α is 100,000 to 400,000 per cm. The index is at 1550 nm, from that spectrum alone. The index leaves out the defects' absorption, below the Tauc gap or under 0.25 eV in r²SCAN. A nearly gapless cell's index can be a fifth from the others'.", "check_against_measurements": {"summary": "Against measurements on chalcogenide films and glasses, this method's mean error, and its root-mean-square error in a change, were: density 3% low and 4% (32 cases, and 1 with no value); Young's modulus 14% low and 20% (32 cases); index 7% high and 11% (18 cases); dielectric constant κ 4% high and 24% (8 cases, and 2 with no value); Tauc gap 22% low and 29% (27 cases). Over amorphous materials of all sorts, they were 1% high and 2% for 50 bond lengths, and 1% high and 13% for 53 coordination numbers. Between like materials the Tauc gap did no better than predicting no change. There were too few cases to judge dielectric constant κ. No formation energy or thermal conductivity was compared.", "properties": {"density": {"bar": "met", "least_change_taken_as_resolved": "10%"}, "Young's modulus": {"bar": "missed, with an error in a change of 20%, against a bar of 13% and 44% for predicting no change", "least_change_taken_as_resolved": "22%"}, "refractive index": {"bar": "missed, with an error in a change of 11%, against a bar of 3.5% and 22% for predicting no change", "least_change_taken_as_resolved": "13%"}, "mean bond length": {"bar": "missed, with an error in a change of 2.7% among films, against a bar of 2% and 22% for predicting no change", "least_change_taken_as_resolved": "4%"}, "mean coordination number": {"bar": "missed, with an error in a change of 13% (15% among films), against a bar of 10% and 69% for predicting no change", "least_change_taken_as_resolved": "17%"}}, "failed": {"Tauc gap, between like materials": "an error in a change of 29%, against a bar of 9% and 24% for predicting no change"}}, "atoms_in_the_cell": {"S": 17, "Sb": 54, "Se": 11, "Te": 17}, "density_g_per_cm3": 5.427, "youngs_modulus_gpa": 23.042, "mean_coordination": 2.667, "mean_bond_length_angstrom": 2.753, "formation_energy_ev_per_atom": -0.067, "bulk_modulus_gpa": 19.243, "shear_modulus_gpa": 8.859, "failures": [], "structure_from_the_learned_potential": {"cubic_cell_side_angstrom": 14.425, "positions_angstrom": {"S": [[6.121, 11.083, 1.255], [2.763, 2.848, 13.667], [12.393, 9.348, 4.369], [5.173, 11.899, 12.488], [8.894, 14.01, 6.532], [12.578, 6.248, 2.456], [14.036, 1.925, 13.557], [5.731, 0.593, 8.601], [13.273, 2.928, 8.76], [9.985, 3.998, 7.856], [2.217, 5.856, 3.751], [9.248, 1.329, 10.629], [1.556, 10.281, 10.864], [6.562, 3.512, 6.426], [0.77, 9.579, 7.525], [12.349, 12.468, 7.315], [12.159, 9.199, 0.348]], "Sb": [[9.789, 1.287, 1.766], [1.731, 14.046, 12.824], [12.154, 1.858, 6.671], [0.997, 3.992, 8.199], [4.137, 0.857, 5.071], [4.163, 4.89, 4.945], [3.033, 11.28, 6.386], [13.825, 8.149, 12.117], [8.248, 3.723, 12.119], [13.292, 14.081, 10.778], [11.073, 6.965, 0.587], [4.418, 7.446, 1.482], [4.412, 9.524, 12.566], [2.147, 8.419, 9.295], [13.76, 2.707, 1.422], [11.864, 9.666, 10.602], [0.087, 11.437, 9.15], [1.531, 7.79, 5.105], [6.474, 8.873, 0.096], [8.321, 5.048, 2.011], [14.332, 8.84, 2.876], [4.91, 5.241, 13.986], [5.985, 3.252, 2.242], [11.619, 5.651, 8.693], [7.011, 0.746, 1.22], [3.652, 11.437, 2.005], [12.309, 11.936, 12.367], [3.538, 12.89, 10.836], [7.196, 10.534, 3.601], [8.307, 13.957, 12.053], [3.195, 1.135, 2.316], [10.612, 14.083, 13.903], [11.25, 7.162, 4.349], [13.467, 12.84, 1.654], [10.256, 12.452, 5.172], [11.891, 1.724, 12.35], [9.729, 8.777, 12.396], [12.63, 5.665, 12.971], [1.571, 4.409, 12.129], [7.694, 2.175, 8.592], [4.655, 1.183, 10.738], [7.355, 12.372, 7.663], [8.441, 5.202, 6.158], [0.396, 11.691, 13.785], [10.467, 10.769, 1.377], [3.997, 13.706, 0.195], [13.82, 14.02, 6.013], [6.87, 1.818, 4.6], [13.686, 3.445, 4.774], [2.026, 3.902, 1.38], [7.88, 7.094, 8.907], [2.489, 9.384, 0.351], [11.118, 14.104, 8.87], [5.935, 8.266, 6.903]], "Se": [[11.728, 0.004, 4.227], [1.484, 2.744, 5.961], [8.248, 10.318, 6.344], [7.355, 5.934, 13.439], [8.983, 11.037, 13.673], [8.566, 12.708, 3.095], [0.508, 0.579, 2.562], [6.69, 1.648, 13.234], [6.518, 3.969, 10.024], [0.128, 6.781, 10.003], [9.01, 8.859, 2.548]], "Te": [[3.96, 6.126, 7.497], [10.173, 3.59, 0.229], [5.304, 12.728, 5.269], [1.774, 13.512, 8.118], [10.309, 8.038, 7.738], [6.427, 6.508, 4.073], [9.498, 12.031, 9.881], [7.474, 9.21, 10.713], [13.336, 5.962, 6.031], [3.816, 6.008, 11.459], [9.803, 3.745, 4.146], [10.203, 5.88, 11.213], [0.866, 6.195, 0.038], [1.979, 2.053, 10.084], [3.909, 9.209, 4.415], [0.74, 11.531, 3.527], [4.693, 10.338, 8.56]]}}, "structure_relaxed_by_dft": {"cubic_cell_side_angstrom": 14.594, "positions_angstrom": {"S": [[6.245, 11.111, 1.248], [2.709, 2.952, 13.843], [12.6, 9.389, 4.388], [5.283, 12.036, 12.646], [9.102, 14.204, 6.555], [12.746, 6.286, 2.456], [14.129, 1.765, 13.8], [5.928, 0.352, 9.253], [13.37, 2.95, 8.766], [10.025, 3.828, 7.983], [2.371, 6.056, 3.737], [9.468, 1.339, 10.663], [1.532, 10.435, 10.982], [6.435, 3.3, 6.488], [0.704, 9.781, 7.617], [12.62, 12.649, 7.341], [12.25, 9.243, 0.407]], "Sb": [[9.851, 1.406, 1.68], [1.793, 14.163, 13.055], [12.326, 1.888, 6.638], [0.945, 3.991, 8.364], [4.108, 0.794, 4.921], [4.248, 5.029, 5.022], [3.109, 11.437, 6.397], [14.021, 8.253, 12.315], [8.431, 3.901, 12.122], [13.406, 14.228, 11.012], [11.185, 7.009, 0.629], [4.623, 7.447, 1.359], [4.581, 9.644, 12.686], [2.054, 8.606, 9.378], [13.854, 2.656, 1.444], [12.073, 9.832, 10.872], [0.072, 11.637, 9.238], [1.577, 7.899, 5.152], [6.66, 8.975, 14.586], [8.197, 5.187, 2.156], [14.535, 8.93, 2.889], [5.016, 5.29, 13.978], [5.936, 3.32, 2.229], [11.576, 5.59, 8.697], [7.049, 0.843, 1.187], [3.809, 11.465, 1.983], [12.508, 12.059, 12.7], [3.585, 13.057, 11.033], [7.324, 10.697, 3.696], [8.413, 14.226, 12.104], [3.151, 1.02, 2.184], [10.667, 14.348, 14.024], [11.436, 7.221, 4.351], [13.843, 12.967, 1.684], [10.436, 12.651, 5.163], [12.005, 1.795, 12.486], [9.894, 8.984, 12.627], [12.75, 5.774, 13.111], [1.501, 4.442, 12.248], [7.766, 2.009, 8.758], [4.638, 1.235, 11.148], [7.609, 12.557, 7.723], [8.255, 5.141, 6.444], [0.527, 11.752, 13.934], [10.634, 10.855, 1.487], [4.091, 13.734, 0.145], [14.061, 14.224, 6.042], [6.844, 1.803, 4.548], [13.963, 3.517, 4.82], [1.923, 3.911, 1.411], [7.78, 7.307, 9.244], [2.668, 9.391, 0.306], [11.378, 14.265, 8.927], [5.957, 8.42, 7.08]], "Se": [[11.919, 0.018, 4.219], [1.57, 2.896, 6.07], [8.41, 10.491, 6.376], [7.395, 6.074, 13.251], [9.171, 11.217, 13.943], [8.704, 12.856, 3.104], [0.517, 0.543, 2.691], [6.915, 1.647, 13.313], [6.639, 3.903, 10.09], [0.086, 6.915, 10.146], [9.153, 9.012, 2.649]], "Te": [[4.03, 6.253, 7.572], [10.123, 3.775, 0.279], [5.347, 12.896, 5.265], [1.755, 13.698, 8.229], [10.105, 7.842, 7.648], [6.563, 6.666, 4.287], [9.724, 12.18, 9.86], [7.72, 9.607, 10.85], [13.536, 6.021, 6.046], [3.724, 6.063, 11.565], [9.677, 3.942, 4.282], [10.288, 6.11, 11.248], [0.739, 6.171, 0.126], [1.94, 2.084, 10.306], [3.988, 9.323, 4.544], [0.757, 11.582, 3.656], [4.713, 10.511, 8.627]]}}, "run_times": ["melt and quench on a learned NEP in LAMMPS, and an anneal on PET-MAD-S 1.6, 6 runs (99 to 101 atoms): 1,184 to 1,487 s each on 4 vCPUs (AMD EPYC).", "r²SCAN+rVV10 relaxation in VASP, 5 runs (99 to 101 atoms): 698 to 1,255 s each on 16 vCPUs (AMD EPYC, Intel Xeon).", "r²SCAN response to a field in VASP, with no result, 2 runs: 89 to 139 s each on 16 vCPUs (AMD EPYC, Intel Xeon).", "r²SCAN+rVV10 elastic constants in VASP, 5 runs (99 to 101 atoms): 1,057 to 2,829 s each on 16 vCPUs (AMD EPYC).", "HSE06 levels in VASP, 3 runs (99 to 101 atoms): 249 to 310 s each on 16 vCPUs (AMD EPYC).", "r²SCAN optical spectrum in VASP, 3 runs (99 to 101 atoms): 528 to 1,248 s each on 16 vCPUs (AMD EPYC).", "r²SCAN response to a field in VASP (101 atoms): 4,306 s on 16 vCPUs (AMD EPYC).", "r²SCAN+rVV10 force constants in VASP (101 atoms): 1,021 s on 16 vCPUs (AMD EPYC)."]}